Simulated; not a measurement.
{"formula": "Ba6AsN", "space_group": "C2/m", "property": "relaxed structure and formation energy", "method": {"name": "r²SCAN+rVV10", "program": "dft", "known_error": "On layered crystals in our tests, it missed measured formation enthalpies by 0.08 eV per atom and volumes by 1.9% on average. Its competing phases and elements may have used any of our builds. Put on one zero, their energies agreed within 0.13 meV per atom in nine of ten, but about one magnetic run in fifty ended in another state."}, "notes": ["A learned potential took the relaxation's first steps, and DFT finished it. No distortion of lower symmetry was looked for, except any that an order of spins or orbitals brings, so the crystal may be unstable against one.", "The states at the Fermi level are averaged over about 0.1 eV.", "A label such as Ba1 counts that element's sites, in the structure's order.", "The formation energy is relative to bcc Ba, grey As and N₂ molecules.", "Our list of phases has no other structure of this formula, so none was compared."], "caution": "Some of these results are doubtful; see the notes after them.", "structure": {"cell": {"a": 7.913, "b": 13.418, "c": 7.207, "beta": 108.52}, "sites": [["Ba", "4i", 0.2399, 0, 0.6922], ["Ba", "8j", 0.1849, 0.3543, 0.7532], ["As", "2a", 0, 0, 0], ["N", "2d", 0, 0.5, 0.5]], "relaxed_in": "r²SCAN+rVV10", "before_relaxation": {"source": "a calculated one from the Alexandria database", "space_group": "C2/m", "cell": {"a": 7.949, "b": 13.633, "c": 7.433, "beta": 108.43}, "sites": [["Ba", "4i", 0.2454, 0, 0.7074], ["Ba", "8j", 0.1913, 0.3549, 0.7466], ["As", "2a", 0, 0, 0], ["N", "2d", 0, 0.5, 0.5]]}}, "values": {"formation_energy_eV_per_atom": -0.606, "energy_above_hull_meV_per_atom": 64, "cohesive_energy_eV_per_atom": 3.26, "band_gap_eV": 0.0, "states_at_fermi_level_per_eV_per_atom": 0.17, "unenhanced_sommerfeld_coefficient_mJ_per_K2_per_mol_of_atoms": 0.41, "density_g_per_cm3": 4.18, "volume_Å3_per_atom": 45.35, "magnetic_order": "ferrimagnetic", "kind_of_order_is_decided_in_this_method": false, "net_moment_μB_per_formula_unit": 0.0, "dimensions_of_bonding": 2, "is_polar": false, "nearest_neighbours_Å": {"Ba–N": 2.76, "Ba–As": 3.22}, "neighbours": {"Ba1": "1 N at 2.82 Å and 1 As at 3.35 Å (N–Ba–As 169°) [1 more As at 4.74 Å]", "Ba2": "1 N at 2.76 Å and 1 As at 3.22 Å (N–Ba–As 95°)", "As": "6 Ba (4 at 3.22 and 2 at 3.35 Å) [AsBa₆ octahedron, angles 75 to 105°]", "N": "6 Ba (4 at 2.76 and 2 at 2.82 Å) [NBa₆ octahedron]"}, "shortest_distances_of_other_pairs_Å": {"Ba–Ba": 3.89}, "lowest_mixture_of_other_formulas": [{"formula": "Ba3N", "space_group": "P6_3/mcm", "share_of_atoms": 0.5, "formation_energy_eV_per_atom": -0.48, "structure_is_from": "the Materials Project"}, {"formula": "Ba5As3", "space_group": "P6_3/mcm", "share_of_atoms": 0.333, "formation_energy_eV_per_atom": -1.288, "structure_is_from": "the Materials Project"}, {"formula": "Ba", "share_of_atoms": 0.167}], "energy_above_that_mixture_meV_per_atom": 64}, "notes_on_the_results": {"notes": ["The hull is built from a list of measured and predicted phases of these elements, in the same method. Most of those were relaxed by a learned potential and then loosely by DFT, which in a few left the potential's cell as it was. Unlike the crystal, the competing phases and elements weren't searched for opposed orders of spins that no one atom holds, which could lower some of them.", "Another order lies about as low in the rougher runs, and the net moment is small, so the kind of order isn't decided.", "The strongest bonds, judged by their lengths, form layers, and the shortest contact between those is Ba–Ba at 4.38 Å.", "Each spin is spread over several atoms or lies between them. The spin density's absolute value adds up to 3.00 μB per formula unit, and the moments within atomic spheres, without their signs, to 0.16. The state that counts as parallel spins has a net moment of 1.95 μB per formula unit, though part of that state's own spin density is opposed, so that its absolute value adds up to 3.26. DFT often gives a metal weak moments that the real one lacks, so this one's may not be real.", "In its magnetic order, a distortion strains the crystal by up to 0.7% and shifts atoms by up to 0.04 Å, which is averaged out in the structure that is given. Before that averaging, half of Ba2 has 1 N at 2.78 Å and half has 1 N at 2.73 Å.", "It has no gap, as the valence and conduction bands overlap, by at least 0.23 eV.", "Its bands, in r²SCAN+rVV10, touch or overlap only slightly, and that functional can close a real gap.", "The Ba–Ba contact of 4.38 Å isn't counted as a bond, but is at most 5% longer than the bonds in Ba metal, so the crystal's bonding may well be three-dimensional after all."]}, "run_times": {"relaxation_and_ground_state": ["The learned potential PET-MAD, first guess at the structure, which DFT may not use (8 atoms): 21 s on 4 vCPUs (AMD EPYC).", "r²SCAN+rVV10 single point (8 atoms, 24 k-points, spin-polarised): 17 s on 4 vCPUs (AMD EPYC).", "r²SCAN+rVV10 single point, 9 runs (light settings): from 9 s (8 atoms, 135 k-points) to 35 s (8 atoms, 135 k-points, spin-polarised) on 16 vCPUs (AMD EPYC), summing to 3.0 min.", "r²SCAN+rVV10 relaxation, 4 runs (8 atoms): from 18 s (5×5×5 k-mesh, 7 steps) to 69 s (270 k-points, spin-polarised, 5 steps) on 16 vCPUs (AMD EPYC), summing to 2.5 min.", "r²SCAN+rVV10 single point, 23 runs (spin-polarised): from 31 s (8 atoms, 48 k-points, light settings) to 6.9 min (8 atoms, 270 k-points) on 4 vCPUs (Intel Xeon), summing to 40 min.", "r²SCAN+rVV10 relaxation, 3 runs (8 atoms, spin-polarised): from 67 s (5×5×5 k-mesh, 6 steps) to 5.8 min (270 k-points, 4 steps) on 16 vCPUs (Intel Xeon), summing to 8.2 min.", "r²SCAN+rVV10 single point with band energies (8 atoms, 270 k-points, bands at 373 k-points, spin-polarised): 90 s on 16 vCPUs (Intel Xeon).", "r²SCAN+rVV10 single point with band energies, 4 runs (8 atoms, 270 k-points, spin-polarised): from 3.8 min (bands at 15 k-points) to 5.0 min (bands at 45 k-points) on 4 vCPUs (Intel Xeon), summing to 18 min.", "Together these used 8.0 vCPU-hours."]}}